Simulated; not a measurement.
{"step": "SiH4* → SiH3* + H*", "face": "hexagonal MoSi₂(10-11)", "about": "Part of a network of reactions for the thermal atomic layer deposition of MoSi2 on itself. The slab was cut from the crystal at rev-vdW-DF2's lattice (a = 4.612, c = 6.600 Å), and is 6.8 Å thick, with its lowest 45% of atoms held and Si outermost. In rev-vdW-DF2 it had the lowest surface energy, by only 0.7%, of 24 endings of 6 low-index faces that aren't polar, each in its smallest cell, at chemical potentials midway between those of the film's equilibria with its two neighbouring solids. In rev-vdW-DF2's tests of this slab with Cl, CO and an adatom, a finer k-mesh than the energies' moved an energy of adsorption by up to 0.02 eV (1.5%), a wider cell (where the site was the same) by 0.02 eV (1.3%), and more held layers by 0.03 eV (2.0%), where the percentages are of those energies' mean size. The solid MoSi2 of a cycle's reactions is the usual form, against which this one's static energy is +0.028 eV an atom in rev-vdW-DF2. The film is taken to be this form of the crystal, though it may grow in another, or be amorphous.", "method": "Plane-wave PAW DFT in our DFT code. rev-vdW-DF2 made the structures and vibrations, from starts that learned potentials proposed, and r²SCAN+rVV10, optB88-vdW and RPBE are single points on those structures. optB88-vdW is close kin to rev-vdW-DF2, so their agreement shows little, and RPBE has no dispersion, so it binds large fragments too weakly. A star marks what is adsorbed. Each fragment is alone in its cell on a clean face, where a film that grows is crowded and rough. Energies are electronic, with no zero-point energy unless they say so. The slab is Mo18Si42, with its lowest 27 atoms held, in a cell of 1.07 nm² by 25 Å, with a dipole correction. Its k-mesh is 2×2 shifted for structures and 3×3 for energies, which are extrapolated from a Gaussian smearing of 0.2 eV. Each energy had a search for lower electronic states. rev-vdW-DF2's also tested for a magnet, and the other methods have spin only where it found one. Wavenumbers are with the slab held still, so by the reduced mass the stretch of a bond to one of its atoms is too low, by up to about half where that atom is much the lighter. Reactants and products are each at their lowest found, and apart, from runs that aren't among those timed here. For a metal complex that any cycle doses, a whole silane, H2, O2, O3 and N2O, that is only among the forms in which it lands from the gas. Free molecules and solids were relaxed in rev-vdW-DF2 too, in cells and meshes of their own, and each method has one cutoff for them and the slab. Atoms count as bonded within 1.22 times the sum of their covalent radii plus 0.1 Å, and hollows of different stacking aren't told apart.", "search": "The learned potential PET-MAD began 18 scans and 40 guesses with the bonds half made, and refined the lowest, which it also tried at 24 other places. Another learned potential climbed from 32 copies of the lowest tops. DFT tried 2 of the lowest paths, and a lower one may exist. Moves between sites and conformers are taken to be faster than the step. One calculator jumped between all these structures, which is the likely cause of any warning on its trajectory's energy.", "known_errors": ["Against 15 barriers of small molecules on Ru, Rh, Ir and NiAl, derived from measurements (three are those of functionals that match molecular beams, one of them RPBE), the mean absolute error was 0.41 eV (46% of the mean size) in rev-vdW-DF2, 0.50 (55%) in r²SCAN+rVV10, 0.35 (39%) in optB88-vdW and 0.16 (18%) in RPBE. On average rev-vdW-DF2 put the 7 from the gas 0.56 eV (77%) too low, the 5 splittings on the surface 0.29 eV (31%) too low and the 3 recombinations 0.28 eV (22%) too high. In rev-vdW-DF2, 29 differences between them of over 0.2 eV (0.87 on average) were 58% off, and 86% had the right sign. So rev-vdW-DF2 missed our pass mark (0.2 eV and 25%, with differences under 50% off and 85% right in sign). RPBE met it. Trends between faces are barely tested. No measured case had a halogen, a precursor or a large ligand, or was on Mo or a silicide.", "A random 162 steps were searched again on PET-MAD alone, about three times as hard and from another seed. In rev-vdW-DF2 its top was over 0.1 eV lower (about 14% of a typical barrier) in 24, and that much higher in 11. Only 10 of the lower ones were converged saddles that lead to the products, and those were at most 0.5 eV lower.", "As a test of the program alone, VASP made r²SCAN+rVV10 single points on the same structures for 1099 steps of smaller fragments without spin. Its barriers differed from our DFT code's by a mean 0.004 eV (0.6% of their mean size), and by at most 0.03."], "outcome": "The top is a saddle that was converged on DFT's forces, with a negative curvature along its mode. DFT relaxations from its two sides gave the structures before and after it. Those could stop at 0.05 eV/Å, so either may be a shelf and no true minimum. The saddle's mode hardly changes the reacting Si–H distance, so it's mainly another motion, such as a turn, a slide or an approach to the slab.", "top_above_the_reactants_eV": {"rev-vdW-DF2": 0.27, "r²SCAN+rVV10": 0.27, "optB88-vdW": 0.3, "RPBE": 0.38, "range": "0.11 eV, 36% of their mean size (0.03 eV without RPBE)"}, "top_above_the_free_molecule_eV": {"rev-vdW-DF2": 0.04, "r²SCAN+rVV10": 0.04, "optB88-vdW": 0.01, "RPBE": 0.5, "range": "0.49 eV, 332% of their mean size (0.03 eV without RPBE)", "signs": "too near zero to tell"}, "reaction_energy_eV": {"rev-vdW-DF2": -1.01, "r²SCAN+rVV10": -1.26, "optB88-vdW": -0.86, "RPBE": -0.69, "range": "0.57 eV, 60% of their mean size (0.40 eV without RPBE)", "signs": "agree"}, "rates": {"about": "By transition-state theory, at kT/h over the highest in free energy of the top and the two sides, with no tunnelling, diffusion or count of equivalent paths. Where two fragments meet, a constant is per site, and is to be multiplied by both coverages. The adsorbate's atoms vibrate harmonically on a rigid slab, with imaginary modes and those under 50 cm⁻¹ raised to that, which understates the entropy of what is loosely bound.", "°C": [200, 300, 400], "forward": {"rev-vdW-DF2_zero_point_change_to_the_top_eV": -0.01, "rev-vdW-DF2_prefactor_over_the_top_at_300_°C_per_s": "4.0e+11", "log10_rate_constant_per_s": {"rev-vdW-DF2": [8.9, 9.3, 9.7], "r²SCAN+rVV10": [8.9, 9.4, 9.7], "optB88-vdW": [8.6, 9.1, 9.5], "RPBE": [7.6, 8.3, 8.8], "range": [1.3, 1.1, 0.9], "range_without_RPBE": [0.3, 0.3, 0.2]}}, "backward": {"rev-vdW-DF2_zero_point_change_to_the_top_eV": 0.03, "rev-vdW-DF2_prefactor_over_the_top_at_300_°C_per_s": "1.1e+14", "log10_rate_constant_per_s": {"rev-vdW-DF2": [0.1, 2.6, 4.3], "r²SCAN+rVV10": [-2.5, 0.4, 2.5], "optB88-vdW": [1.4, 3.7, 5.3], "RPBE": [2.2, 4.3, 5.8], "range": [4.7, 3.9, 3.3], "range_without_RPBE": [3.9, 3.3, 2.8]}}, "from_the_gas": {"about": "Of an ideal gas that is trapped at every collision, and then either leaves or takes this step, on 15 sites a nm².", "collisions_per_site_and_s_at_10_Pa": [14000.0, 13000.0, 12000.0], "log10_chance_per_collision": {"rev-vdW-DF2": [-2.5, -2.3, -2.1], "r²SCAN+rVV10": [-2.6, -2.3, -2.1], "optB88-vdW": [-2.3, -2.1, -1.9], "RPBE": [-7.4, -6.3, -5.5], "range": [5.1, 4.2, 3.6], "range_without_RPBE": [0.3, 0.2, 0.2]}}}, "in_rev-vdW-DF2": {"apart": {"SiH4*": "no bond to the slab", "H*": "H to 1 Mo and 1 Si", "SiH3*": "Si to 1 Mo and 1 Si; H to 1 Mo"}, "along_the_path": {"before": {"eV_against_the_top_on_the_structures_mesh": -0.25, "parting_Si1–H2_Å": 1.49, "bonded": "no bond to the slab"}, "top": {"eV_against_the_top_on_the_structures_mesh": 0.0, "parting_Si1–H2_Å": 1.51, "bonded": "no bond to the slab"}, "after": {"eV_against_the_top_on_the_structures_mesh": -0.53, "parting_Si1–H2_Å": 2.1, "bonded": "Si to 1 Mo and 1 Si; H to 1 Mo and 1 Si"}}, "at_the_top": {"bonds_to_the_slab_Å": "none, and the nearest contact is 2.33 Å", "own_bonds_Å": {"Si1–H2": 1.51, "Si1–H3": 1.49, "Si1–H4": 1.49, "Si1–H5": 1.5}, "bader_charge_e": -0.02, "bader_charges_e": {"Si1": 2.59, "H2": -0.66, "H3": -0.65, "H4": -0.65, "H5": -0.65}, "work_function_eV": {"clean": 5.07, "with_it": 4.8}, "largest_move_of_a_slab_atom_Å": 0.17, "wavenumbers_cm-1": "75i 48 60 124 184 270 818 828 863 906 918 1929 2144 2169 2182", "structure_Å": "Si1 0.00 0.00 2.50; H2 0.06 0.72 1.17; H3 -0.16 -1.46 2.25; H4 -1.15 0.55 3.26; H5 1.29 0.28 3.20"}}, "notes": ["SiH4* is taken as it lands from the gas, with no full bond from its Si to the slab. A form with one may be much lower, and may be the one in which it lands on another face.", "In RPBE the reactant lies above the free molecule at this structure, so that method's rates here mean little."], "run_times": ["a search for a fragment's poses with the learned potential PET-MAD (65 atoms): 149 s on 16 vCPUs (AMD EPYC).", "a search for a step's saddles with the learned potential PET-MAD (65 atoms): 1,363 s on 16 vCPUs (AMD EPYC).", "rev-vdW-DF2 search for a saddle and its ends in our DFT code, with the learned potential PET-MAD choosing the steps, 2 runs (65 atoms): 280 to 603 s each on 16 vCPUs (AMD EPYC, Intel Xeon).", "rev-vdW-DF2 relaxation of a slab in our DFT code (60 atoms): 35 s on 16 vCPUs (Intel Xeon).", "rev-vdW-DF2 single point on a slab in our DFT code, with a search for lower electronic states, 3 runs (60 to 65 atoms): 21 to 254 s each on 16 vCPUs (AMD EPYC, Intel Xeon).", "r²SCAN+rVV10 single point on a slab in our DFT code, with a search for lower electronic states, 2 runs (60 to 65 atoms): 94 to 374 s each on 16 vCPUs (Intel Xeon).", "optB88-vdW single point on a slab in our DFT code, with a search for lower electronic states, 2 runs (60 to 65 atoms): 27 to 38 s each on 16 vCPUs (AMD EPYC, Intel Xeon).", "RPBE single point on a slab in our DFT code, with a search for lower electronic states, 2 runs (60 to 65 atoms): 33 to 56 s each on 16 vCPUs (Intel Xeon).", "searches for saddles and their ends with a learned potential, and not DFT (65 atoms): 23 s on one shared H100.", "rev-vdW-DF2 force constants of an adsorbate by finite differences in our DFT code (65 atoms): 315 s on 16 vCPUs (Intel Xeon)."]}